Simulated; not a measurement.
{"title": "H₂O forming from OH and a neighbouring OH, on bare anatase TiO₂(001) (after 2 HF)", "sort": "an anion's removal by a neighbour's proton", "process": "chemical etching, by neutral molecules or atoms in a vacuum, with no ions, light or solvent", "equation": "*OH + *OH → *O + H₂O(g)", "notation": "A star marks an atom that is bound to the rest of the solid, a dot a dangling bond, and (g) one molecule or atom in the gas.", "surface": "bare anatase TiO₂(001). The surface had already been through *Ti + *O + HF(g) → *Ti–F + *O–H. Then came *Ti + *O + HF(g) → *Ti–F + *O–H. Each earlier step gave the lowest such product that a search found, whatever its barrier. Their halogens were then tried in other places nearby, which gave the lower form from which the energies count. Paths were sought from the form before that move.", "series": [{"series": "An anion takes a neighbour's proton and leaves (the earlier steps: 2 × HF)", "what_changes": "the surface and its site", "here": "bare anatase TiO₂(001); OH"}], "method": {"slab": "The slab was cut from the bulk crystal, with 4 trilayers, of which the lowest 2 are held. Its back is bare and relaxed. For this record DFT relaxed all but the 54 held atoms of the slab's 112 (Ti₃₆H₂O₇₂F₂), in a periodic cell of 11.33 by 11.33 Å at 90° (1.28 nm²) that is 22.5 Å high.", "dft": "Plane-wave PAW DFT, with a cutoff of 570 eV (around which the plane waves fade out), a 2×2 mesh of k-points shifted from Γ by 0.5 and 0.5 of a step, Gaussian smearing of 0.01 eV and a dipole correction. Each gas is one molecule in a box, at the same cutoff. Structures were converged on r²SCAN+rVV10's own forces, to 0.03 eV/Å unless a doubt says otherwise, by our optimiser, in which a learned potential only chooses the next point. Each energy is then a single point with a search for lower electronic states, magnetic ones included. The values in HSE06-D3(BJ), rev-vdW-DF2, RPBE and ωB97M-V are such single points on r²SCAN+rVV10's structures, and not those methods' own minima or saddles. RPBE has no dispersion term, so can put a state that dispersion binds, as it does a large adsorbed molecule, far too high.", "search": "Paths were searched with the potential PET-MAD (PET-MAD-S 1.6, learned from r²SCAN without spin), with D3(BJ) added. From 2 choices of reacting atoms it relaxed 112 poses with the bonds half made, tried to climb from 19 of them to saddles, and drove the bonds from 10 other starts, and found 12 paths, repeats included. 4 of the lowest paths were then tried in DFT. The record gives the lowest, preferring those without side reactions. Each saddle has a negative curvature in DFT, and was followed down on both sides. A lower path, or another reaction altogether, may exist. Beside those counts, a second search from 40 new starts, with another learned potential, offered DFT two further paths. The path that is given came from it. The lowest product was also sought by a second search, from new starts. DFT also relaxed another form of the surface before the step, which was built from another halogen's case.", "zero_point_terms": "They are harmonic, from the vibrations of 16 atoms at and around the reacting bonds, with all the others held.", "warnings": "The optimiser's points go through the program's interface for dynamics, which can warn of a trajectory's energy whenever the search jumps to an unrelated structure. A real change of electronic state at a given structure shows against its single point, and is then listed as a doubt."}, "known_errors": ["This sort of step hasn't been checked against measurements. Where 17 saddles from the same search were set against experiments, mostly for small molecules on silicon and metals, r²SCAN+rVV10's energy from the gas was off by 0.38 eV on average (70% of their mean size), and too low in 16.", "In a random 44 steps with a whole barrier, a harder search from another seed moved that by a mean 0.04 eV (3%), and lowered no highest saddle by over 0.05 eV, but in two it found only a barrier 0.3 or 0.5 eV (5 or 48%) higher. Of eight with a partial or stray path, it lowered one by 1.05 eV (75% of those barriers' mean). Of 11 with no barrier, it gave a saddle in one. ", "Energies are electronic ones, extrapolated to no smearing, with no zero-point, thermal or entropy terms and no spin–orbit coupling. They hold for this slab and coverage, and the slab's size wasn't varied for this case.", "A surface that earlier steps prepared may not be in its lowest form. "], "doubts": ["This slab is the plain cut, which leaves out any reconstruction of the real clean face. An adsorbate can open its strained Ti–O–Ti bridges.", "Some of these results are doubtful; see the notes after them."], "reacting_bonds": {"mechanism_searched": "A proton moves from OH to OH, which leaves as H₂O.", "site_and_mechanism": "directly", "bonds_to_form": ["O100–H112"], "bonds_to_break": ["O101–H112"], "bonds_free_to_break_or_stay": ["O100–Ti91", "O100–Ti93"]}, "outcome": "One saddle was found on the path. The step's largest rise is from the path's end to the products apart.", "values": [{"quantity": "barrier, for a later part of the step", "definition": "The energy of the saddle less that of the path's start.", "eV": {"r²SCAN+rVV10": 0.44, "HSE06-D3(BJ)": 0.48, "rev-vdW-DF2": 0.38, "ωB97M-V": 0.59}, "zero_point_term_to_add_eV": {"r²SCAN+rVV10": -0.1}}, {"quantity": "reverse barrier, for a part of the step", "definition": "The energy of the saddle less that of the path's end.", "eV": {"r²SCAN+rVV10": 0.62, "HSE06-D3(BJ)": 0.59, "rev-vdW-DF2": 0.6, "RPBE": 0.59}, "zero_point_term_to_add_eV": {"r²SCAN+rVV10": -0.14}}, {"quantity": "largest rise"}, {"quantity": "reaction energy"}, {"quantity": "reaction energy before anything leaves"}, {"quantity": "desorption energy of what leaves", "definition": "The energy of the products apart less that of the path's end. It includes the surface's relaxation afterwards, and no barrier to it was searched for.", "eV": {"HSE06-D3(BJ)": 1.0, "rev-vdW-DF2": 0.96, "RPBE": 0.5, "ωB97M-V": 1.05}, "zero_point_term_to_add_eV": {"r²SCAN+rVV10": -0.11}}, {"quantity": "reaction energy, from a lower form of the surface"}], "notes": ["A separate search over sites and conformers found no product of this equation alone that lies more than 0.05 eV below this path's."], "states": {"about": "All of these are r²SCAN+rVV10's, unless a key names another method. An atom's number is its place in the cell, and a bonded neighbour is any atom within about 1.3 times the sum of the covalent radii, which at a saddle can be a mere contact. Energies count from the surface before the step, with any arriving gas far away. An imaginary wavenumber is from DFT's curvature along a direction that the optimiser's model gave, so its size is a lower limit. Stiff vibrations are the harmonic ones above 1300 cm⁻¹, of the atoms around the reacting bonds alone. A slab's gap and edges are those of the whole thin slab at its k-points, surface states and underside included, so they aren't the material's own. Those points omit Γ, so they can overstate even the slab's gap, and serve only to compare states. Where a molecule has no bound empty level, its LUMO is a state of its box. The dipole is the whole cell's, and is positive where its positive end is on top.", "in_order": [{"state": "the surface before the step", "is": "a minimum", "energy_eV": 0.0, "lengths_Å": {"O100–H112": 3.82, "O101–H112": 0.97, "O100–Ti91": 1.81, "O100–Ti93": 2.68}, "stiff_vibrations_per_cm": [3377, 3613], "bonded_neighbours_Å": {"Ti91": "O100 1.81, O82 1.85, O73 1.88, O88 1.93, O101 2.05", "Ti93": "F109 1.76, O102 1.80, O90 1.94, O84 1.95, O75 2.11", "O100": "H110 0.99, Ti91 1.81", "O101": "H112 0.97, Ti92 2.03, Ti91 2.05", "H112": "O101 0.97"}, "bader_charges_e": {"Ti91": 2.31, "Ti93": 2.37, "O100": -1.17, "O101": -1.24, "H112": 0.61}, "gap_eV": {"r²SCAN+rVV10": 2.62, "HSE06-D3(BJ)": 3.77}, "band_edges_from_the_vacuum_eV": {"r²SCAN+rVV10": {"highest_filled": -7.75, "lowest_empty": -5.13}, "HSE06-D3(BJ)": {"highest_filled": -8.51, "lowest_empty": -4.74}}, "dipole_e_Å": -0.64}, {"state": "the path's start", "is": "a minimum", "lengths_Å": {"O100–H112": 2.45, "O101–H112": 0.97, "O100–Ti91": 1.82, "O100–Ti93": 5.9}, "stiff_vibrations_per_cm": [3784, 3814], "bonded_neighbours_Å": {"Ti91": "O100 1.82, O104 1.83, O82 1.87, O101 2.01, O83 2.39, F111 2.13", "Ti93": "F109 1.77, O102 1.81, O90 1.90, O84 1.92, O75 1.99", "O100": "H110 0.96, Ti91 1.82", "O101": "H112 0.97, Ti92 1.93, Ti91 2.01", "H112": "O101 0.97"}, "bader_charges_e": {"Ti91": 2.32, "Ti93": 2.36, "O101": -1.22, "H112": 0.64}, "gap_eV": {"r²SCAN+rVV10": 2.64, "HSE06-D3(BJ)": 3.79}, "dipole_e_Å": -0.29, "other_bonds_since_the_reactants": "O83–Ti91, Ti91–O104, Ti91–F111, Ti94–F111 and Ti96–O103 formed, and O73–Ti91, O88–Ti91, Ti94–O104 and Ti96–F111 parted"}, {"state": "the saddle", "is": "a saddle", "lengths_Å": {"O100–H112": 1.28, "O101–H112": 1.14, "O100–Ti91": 1.97, "O100–Ti93": 5.91}, "angles_deg": {"O101–H112–O100": 135, "Ti91–O100–H112": 78, "Ti93–O100–H112": 97}, "imaginary_wavenumber_per_cm": 892, "stiff_vibrations_per_cm": [1807, 3823], "bonded_neighbours_Å": {"Ti91": "O104 1.82, O82 1.84, O100 1.97, O101 2.03, O83 2.13, F111 2.11", "Ti93": "F109 1.78, O102 1.80, O90 1.90, O84 1.92, O75 1.99", "O100": "H110 0.96, Ti91 1.97", "O101": "H112 1.14, Ti92 1.84, Ti91 2.03", "H112": "O101 1.14"}, "bader_charges_e": {"Ti91": 2.31, "Ti93": 2.36, "O100": -1.18, "O101": -1.21, "H112": 0.66}, "gap_eV": {"r²SCAN+rVV10": 2.64, "HSE06-D3(BJ)": 3.8}, "dipole_e_Å": -0.34, "other_bonds_since_the_reactants": "O83–Ti91, Ti91–O104, Ti91–F111, Ti94–F111 and Ti96–O103 formed, and O73–Ti91, O88–Ti91, Ti94–O104 and Ti96–F111 parted"}, {"state": "the path's end", "is": "a minimum", "lengths_Å": {"O100–H112": 0.97, "O101–H112": 2.3, "O100–Ti91": 2.19, "O100–Ti93": 4.75}, "stiff_vibrations_per_cm": [1618, 3694, 3775], "bonded_neighbours_Å": {"Ti91": "O104 1.84, O82 1.85, O101 1.86, O83 2.10, O100 2.19, F111 2.13", "Ti93": "O102 1.80, O90 1.90, O84 1.92, O75 1.97, F109 1.80", "O100": "H112 0.97, H110 0.97, Ti91 2.19", "O101": "Ti92 1.82, Ti91 1.86", "H112": "O100 0.97"}, "bader_charges_e": {"Ti91": 2.31, "Ti93": 2.36, "O100": -1.18, "O101": -1.09, "H112": 0.63}, "gap_eV": {"r²SCAN+rVV10": 2.64, "HSE06-D3(BJ)": 3.8}, "dipole_e_Å": -0.28, "other_bonds_since_the_reactants": "O83–Ti91, Ti91–O104, Ti91–F111, Ti94–F111 and Ti96–O103 formed, and O73–Ti91, O88–Ti91, Ti94–O104 and Ti96–F111 parted"}, {"state": "the surface after the step", "is": "a minimum", "bonded_neighbours_Å": {"Ti91": "O101 1.81, O104 1.84, O82 1.85, O83 1.98, F111 2.04", "Ti93": "F109 1.77, O102 1.81, O90 1.91, O84 1.92, O75 2.00", "O101": "Ti91 1.81, Ti92 1.86"}, "bader_charges_e": {"Ti91": 2.29, "Ti93": 2.36, "O101": -1.08}, "gap_eV": {"r²SCAN+rVV10": 2.65, "HSE06-D3(BJ)": 3.8}, "band_edges_from_the_vacuum_eV": {"r²SCAN+rVV10": {"highest_filled": -7.43, "lowest_empty": -4.78}, "HSE06-D3(BJ)": {"highest_filled": -8.15, "lowest_empty": -4.35}}, "other_bonds_since_the_reactants": "O83–Ti91, Ti91–O104, Ti91–F111, Ti94–F111 and Ti96–O103 formed, and O73–Ti91, O88–Ti91, Ti94–O104 and Ti96–F111 parted"}, {"state": "the leaving gas", "is": "a molecule of H₂O", "lengths_Å": {"O100–H112": 0.96}, "stiff_vibrations_per_cm": [1642, 3811, 3914], "bonded_neighbours_Å": {"O100": "H112 0.96, H110 0.96", "H112": "O100 0.96"}, "bader_charges_e": {"O100": -1.14, "H112": 0.57}, "homo_lumo_gap_eV": {"r²SCAN+rVV10": 7.22, "HSE06-D3(BJ)": 7.97}}]}, "structures": {"about": "Positions in Å of the reacting groups and the atoms that hold them, with the vacuum along +z. The minima and saddles are r²SCAN+rVV10's. The slab is periodic in its plane, so two bonded atoms may be printed a cell apart.", "the path's start": "O75 11.31 9.31 11.65; O82 13.52 2.44 13.33; O83 13.19 5.46 13.23; O84 13.17 9.44 13.19; O90 9.47 9.44 13.24; Ti91 13.40 3.64 14.77; Ti92 11.27 5.84 13.50; Ti93 11.32 9.22 13.64; O100 12.77 2.94 16.32; O101 11.51 4.32 14.67; O102 11.38 7.50 14.19; O104 14.78 4.82 15.03; F109 11.36 10.34 15.01; H110 13.37 2.34 16.78; F111 15.01 2.34 15.28; H112 10.83 3.80 15.11", "the saddle": "O75 11.31 9.32 11.66; O82 13.50 2.52 13.28; O83 13.23 5.37 13.24; O84 13.17 9.47 13.19; O90 9.48 9.44 13.25; Ti91 13.43 3.77 14.64; Ti92 11.27 5.81 13.60; Ti93 11.33 9.22 13.64; O100 12.54 3.06 16.25; O101 11.55 4.49 14.86; O102 11.43 7.50 14.20; O104 14.85 4.84 15.01; F109 11.36 10.36 15.00; H110 12.54 2.11 16.41; F111 14.86 2.35 15.29; H112 11.60 3.73 15.70", "the path's end": "O75 11.31 9.31 11.67; O82 13.50 2.55 13.18; O83 13.22 5.35 13.20; O84 13.18 9.45 13.19; O90 9.48 9.44 13.26; Ti91 13.28 3.76 14.57; Ti92 11.29 5.81 13.64; Ti93 11.33 9.23 13.63; O100 12.11 2.18 15.56; O101 11.63 4.54 14.89; O102 11.43 7.53 14.22; O104 14.71 4.81 15.04; F109 11.42 10.50 14.90; H110 12.29 1.24 15.40; F111 14.69 2.33 15.29; H112 11.19 2.32 15.30"}, "notes_on_the_results": {"doubts": ["The search met a form of the surface 0.40 eV below the one that it began from, and energies count from the lower. A state that doesn't share that form may be too high by about as much.", "By the path's start Ti91, O100, O103, O104 and F111 have already moved by over 1 Å, with O83–Ti91, Ti91–O104, Ti91–F111, Ti94–F111 and Ti96–O103 formed, and O73–Ti91, O88–Ti91, Ti94–O104 and Ti96–F111 parted. No saddle was located for that, and one may lie higher."]}, "run_times": ["search for the lowest product with the learned potential PET-MAD and D3(BJ), 3 runs (110 to 112 atoms): 342 to 420 s each on 16 vCPUs (AMD EPYC, Intel Xeon).", "r²SCAN+rVV10 relaxation, with the learned potential PET-MAD choosing the steps, 15 runs (108 to 112 atoms): 64 to 549 s each on 16 vCPUs (AMD EPYC, AMD EPYC 9755, Intel Xeon).", "r²SCAN+rVV10 single point, with a search for lower electronic states, 19 runs (108 to 112 atoms): 208 to 750 s each on 16 vCPUs (AMD EPYC, Intel Xeon, Intel Xeon 6975P-C).", "r²SCAN+rVV10 relaxation of a molecule in the DFT code, with the learned potential PET-MAD choosing the steps, 2 runs (2 to 3 atoms): 11 to 22 s each on 8 vCPUs (AMD EPYC).", "r²SCAN+rVV10 single point of a molecule in the DFT code, with a search for lower electronic states, 2 runs (2 to 3 atoms): 17 to 18 s each on 8 vCPUs (AMD EPYC, AMD EPYC 9755).", "relaxations with the learned potential PET-MAD and D3(BJ), 3 runs (109 to 112 atoms): 418 to 930 s each on 8 vCPUs (AMD EPYC).", "search for the step's paths with the learned potential PET-MAD and D3(BJ) (112 atoms): 4,578 s on 16 vCPUs (AMD EPYC).", "starts for a second search with the learned potential PET-MAD and D3(BJ) (112 atoms): 943 s on 8 vCPUs (AMD EPYC).", "searches for saddles and their ends with a learned potential, and not DFT (112 atoms): 174 s on one shared H100.", "single points on a second search's paths with the learned potential PET-MAD and D3(BJ) (112 atoms): 144 s on 4 vCPUs (Intel Xeon).", "r²SCAN+rVV10 search for saddles and their ends in the DFT code, with the learned potential PET-MAD choosing the steps (112 atoms): 1,593 s on 16 vCPUs (Intel Xeon).", "first guesses at the step's saddles with the learned potential PET-MAD and D3(BJ) (112 atoms): 709 s on 16 vCPUs (AMD EPYC).", "relaxations with a learned potential, and not DFT (109 atoms): 13 s on one shared H100.", "checks of the proposed structures with the learned potential PET-MAD and D3(BJ) (112 atoms): 64 s on 8 vCPUs (AMD EPYC).", "rev-vdW-DF2 single point of a molecule in the DFT code, with a search for lower electronic states (3 atoms): 16 s on 8 vCPUs (AMD EPYC).", "RPBE single point of a molecule in the DFT code, with a search for lower electronic states (3 atoms): 9 s on 8 vCPUs (AMD EPYC).", "HSE06-D3(BJ) single point of a molecule in the DFT code, with a search for lower electronic states (3 atoms): 15 s on 8 vCPUs (AMD EPYC).", "ωB97M-V single point of a molecule in the DFT code, with a search for lower electronic states (3 atoms): 41 s on 8 vCPUs (AMD EPYC).", "rev-vdW-DF2 single point, with a search for lower electronic states, 2 runs (112 atoms): 167 to 176 s each on 16 vCPUs (Intel Xeon, Intel Xeon 6975P-C).", "RPBE single point, with a search for lower electronic states, 2 runs (112 atoms): 142 to 219 s each on 16 vCPUs (Intel Xeon, Intel Xeon 6975P-C).", "HSE06-D3(BJ) single point, with a search for lower electronic states, 2 runs (112 atoms): 34 to 35 s each on one H100.", "ωB97M-V single point, with a search for lower electronic states, 2 runs (112 atoms): 94 to 98 s each on one H100.", "rev-vdW-DF2 single points on 4 structures in the DFT code, with a search for lower electronic states (112 atoms): 918 s on 16 vCPUs (Intel Xeon).", "RPBE single points on 4 structures in the DFT code, with a search for lower electronic states (112 atoms): 616 s on 16 vCPUs (Intel Xeon).", "HSE06-D3(BJ) single points on 4 structures in the DFT code, with a search for lower electronic states (112 atoms): 132 s on one H100.", "ωB97M-V single points on 4 structures in the DFT code, with a search for lower electronic states (112 atoms): 367 s on one H100.", "r²SCAN+rVV10 force constants by finite differences in the DFT code, 5 runs (109 to 112 atoms): 1,309 to 3,533 s each on 16 vCPUs (AMD EPYC, Intel Xeon, Intel Xeon 6975P-C).", "r²SCAN+rVV10 force constants by finite differences in the DFT code (3 atoms): 45 s on 8 vCPUs (AMD EPYC)."]}